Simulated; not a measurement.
{"series": "A molecule breaks one of a surface atom's bonds (the proton's relay: none; the surface: Ge(111), with one H on each top Ge atom; the site: 1; the bond: to *Ge (a back bond); the atom's end groups: (OH); the atom's bonds to the solid: 3)", "what_changes": "the etchant", "about": "These values are gathered from the members' own records, and the series may have further members that aren't given here. A pair of members is compared in the methods that have both. The methods disagree on it if two put it in opposite orders, each by more than any stated margin, and it's otherwise too close to tell if one is within that margin. Signs are counted likewise. A percentage is null where the mean size is within the margin. Agreement between methods doesn't show that they're right.", "quantities": [{"quantity": "the barrier from the lowest earlier minimum on the surface to the saddle, in eV", "methods_and_checks": ["Plane-wave PAW DFT on slabs in VASP 6.6.1, with no zero-point terms. A learned potential proposed the structures, r²SCAN+rVV10 converged them, and any other method is a single point on those. Where 17 saddles from the same search were set against experiments, mostly for small molecules on silicon and metals, r²SCAN+rVV10's energy from the gas was off by 0.38 eV on average (70% of their mean size), and too low in 16. Against seven measured activation energies of eliminations from silanes, halodisilanes and germanes in the gas, r²SCAN+rVV10 with zero-point terms was off by 0.18 eV on average (8%), and missed our mark on the changes between like reactions (0.28 eV off, or about 100% of their mean size). On those molecules ωB97M-V (7%) and CCSD(T) (5%) met our marks. The highest step of one atom's removal didn't predict the measured activation energies of eight whole etches of Si and SiO₂, and missed our mark. Three of those, all by halogens or their atoms, had a stage for which no path to a stable product was found, and the other five were off by 0.8 eV on average (about 80%). These checks, and any counts of repeated searches, are from calculations in our DFT code, another code. The quickest 26 of 28 steps that were searched afresh in both codes had the same sort of outcome, though in one a search found only a part of the path. Their r²SCAN+rVV10 barriers and other energies differed by a mean 0.018 eV (under 2%), and by at most 0.05 eV but for two reaction energies (0.13 and 0.28 eV), whose searches probably found different products. The other 2 weren't compared. RPBE has no dispersion term, so can put a state that dispersion binds, as it does a large adsorbed molecule, far too high. The methods' agreement is therefore also counted without it. A value “on a cluster” is a hybrid's on the slab, corrected to the named method on a cluster that is cut from it, and so isn't independent of that hybrid's."], "members": [{"member": "HF", "note": "Its own record lists a doubt.", "r²SCAN+rVV10": 2.12, "HSE06-D3(BJ)": 2.34, "rev-vdW-DF2": 2.07, "RPBE": 2.23, "ωB97M-V on a cluster": 2.38}, {"member": "H₂O", "r²SCAN+rVV10": 2.07, "HSE06-D3(BJ)": 2.26, "rev-vdW-DF2": 2.08, "RPBE": 2.34, "ωB97M-V on a cluster": 2.26}], "agreement": {"margin": 0.03, "all methods but RPBE and ωB97M-V on a cluster": {"on_each_member's_sign": {"agree": 2, "disagree": 0}, "on_each_pair's_order": {"agree": 0, "disagree": 0, "too_close_to_tell": 1}}, "all methods": {"on_each_member's_sign": {"agree": 2, "disagree": 0}, "on_each_pair's_order": {"agree": 0, "disagree": 1}}, "HSE06-D3(BJ) against r²SCAN+rVV10": {"on_each_member's_sign": {"agree": 2, "disagree": 0}, "on_each_pair's_order": {"agree": 1, "disagree": 0}, "mean_difference": 0.205, "mean_absolute_difference_as_percent_of_the_mean_size": 9.8, "mean_absolute_difference_in_changes_between_members_as_percent_of_their_mean_size": 60.0}, "rev-vdW-DF2 against r²SCAN+rVV10": {"on_each_member's_sign": {"agree": 2, "disagree": 0}, "on_each_pair's_order": {"agree": 0, "disagree": 0, "too_close_to_tell": 1}, "mean_difference": -0.02, "mean_absolute_difference_as_percent_of_the_mean_size": 1.4, "mean_absolute_difference_in_changes_between_members_as_percent_of_their_mean_size": 120.0}, "RPBE against r²SCAN+rVV10": {"on_each_member's_sign": {"agree": 2, "disagree": 0}, "on_each_pair's_order": {"agree": 0, "disagree": 1}, "mean_difference": 0.19, "mean_absolute_difference_as_percent_of_the_mean_size": 9.1, "mean_absolute_difference_in_changes_between_members_as_percent_of_their_mean_size": 320.0}, "ωB97M-V on a cluster against r²SCAN+rVV10": {"on_each_member's_sign": {"agree": 2, "disagree": 0}, "on_each_pair's_order": {"agree": 1, "disagree": 0}, "mean_difference": 0.225, "mean_absolute_difference_as_percent_of_the_mean_size": 10.7, "mean_absolute_difference_in_changes_between_members_as_percent_of_their_mean_size": 140.0}}}, {"quantity": "the largest rise on the whole way from the reactants to the products, any desorption included, in eV", "methods_and_checks": ["Plane-wave PAW DFT on slabs in VASP 6.6.1, with no zero-point terms. A learned potential proposed the structures, r²SCAN+rVV10 converged them, and any other method is a single point on those. Where 17 saddles from the same search were set against experiments, mostly for small molecules on silicon and metals, r²SCAN+rVV10's energy from the gas was off by 0.38 eV on average (70% of their mean size), and too low in 16. Against seven measured activation energies of eliminations from silanes, halodisilanes and germanes in the gas, r²SCAN+rVV10 with zero-point terms was off by 0.18 eV on average (8%), and missed our mark on the changes between like reactions (0.28 eV off, or about 100% of their mean size). On those molecules ωB97M-V (7%) and CCSD(T) (5%) met our marks. The highest step of one atom's removal didn't predict the measured activation energies of eight whole etches of Si and SiO₂, and missed our mark. Three of those, all by halogens or their atoms, had a stage for which no path to a stable product was found, and the other five were off by 0.8 eV on average (about 80%). These checks, and any counts of repeated searches, are from calculations in our DFT code, another code. The quickest 26 of 28 steps that were searched afresh in both codes had the same sort of outcome, though in one a search found only a part of the path. Their r²SCAN+rVV10 barriers and other energies differed by a mean 0.018 eV (under 2%), and by at most 0.05 eV but for two reaction energies (0.13 and 0.28 eV), whose searches probably found different products. The other 2 weren't compared. RPBE has no dispersion term, so can put a state that dispersion binds, as it does a large adsorbed molecule, far too high. The methods' agreement is therefore also counted without it. A value “on a cluster” is a hybrid's on the slab, corrected to the named method on a cluster that is cut from it, and so isn't independent of that hybrid's."], "members": [{"member": "HF", "note": "Its own record lists a doubt.", "r²SCAN+rVV10": 2.12, "HSE06-D3(BJ)": 2.34, "rev-vdW-DF2": 2.07, "RPBE": 2.23, "ωB97M-V on a cluster": 2.38}, {"member": "H₂O", "r²SCAN+rVV10": 2.07, "HSE06-D3(BJ)": 2.26, "rev-vdW-DF2": 2.08, "RPBE": 2.34, "ωB97M-V on a cluster": 2.26}], "agreement": {"margin": 0.03, "all methods but RPBE and ωB97M-V on a cluster": {"on_each_member's_sign": {"agree": 2, "disagree": 0}, "on_each_pair's_order": {"agree": 0, "disagree": 0, "too_close_to_tell": 1}}, "all methods": {"on_each_member's_sign": {"agree": 2, "disagree": 0}, "on_each_pair's_order": {"agree": 0, "disagree": 1}}, "HSE06-D3(BJ) against r²SCAN+rVV10": {"on_each_member's_sign": {"agree": 2, "disagree": 0}, "on_each_pair's_order": {"agree": 1, "disagree": 0}, "mean_difference": 0.205, "mean_absolute_difference_as_percent_of_the_mean_size": 9.8, "mean_absolute_difference_in_changes_between_members_as_percent_of_their_mean_size": 60.0}, "rev-vdW-DF2 against r²SCAN+rVV10": {"on_each_member's_sign": {"agree": 2, "disagree": 0}, "on_each_pair's_order": {"agree": 0, "disagree": 0, "too_close_to_tell": 1}, "mean_difference": -0.02, "mean_absolute_difference_as_percent_of_the_mean_size": 1.4, "mean_absolute_difference_in_changes_between_members_as_percent_of_their_mean_size": 120.0}, "RPBE against r²SCAN+rVV10": {"on_each_member's_sign": {"agree": 2, "disagree": 0}, "on_each_pair's_order": {"agree": 0, "disagree": 1}, "mean_difference": 0.19, "mean_absolute_difference_as_percent_of_the_mean_size": 9.1, "mean_absolute_difference_in_changes_between_members_as_percent_of_their_mean_size": 320.0}, "ωB97M-V on a cluster against r²SCAN+rVV10": {"on_each_member's_sign": {"agree": 2, "disagree": 0}, "on_each_pair's_order": {"agree": 1, "disagree": 0}, "mean_difference": 0.225, "mean_absolute_difference_as_percent_of_the_mean_size": 10.7, "mean_absolute_difference_in_changes_between_members_as_percent_of_their_mean_size": 140.0}}}, {"quantity": "the saddle's energy from the gas, in eV", "methods_and_checks": ["Plane-wave PAW DFT on slabs in VASP 6.6.1, with no zero-point terms. A learned potential proposed the structures, r²SCAN+rVV10 converged them, and any other method is a single point on those. Where 17 saddles from the same search were set against experiments, mostly for small molecules on silicon and metals, r²SCAN+rVV10's energy from the gas was off by 0.38 eV on average (70% of their mean size), and too low in 16. Against seven measured activation energies of eliminations from silanes, halodisilanes and germanes in the gas, r²SCAN+rVV10 with zero-point terms was off by 0.18 eV on average (8%), and missed our mark on the changes between like reactions (0.28 eV off, or about 100% of their mean size). On those molecules ωB97M-V (7%) and CCSD(T) (5%) met our marks. The highest step of one atom's removal didn't predict the measured activation energies of eight whole etches of Si and SiO₂, and missed our mark. Three of those, all by halogens or their atoms, had a stage for which no path to a stable product was found, and the other five were off by 0.8 eV on average (about 80%). These checks, and any counts of repeated searches, are from calculations in our DFT code, another code. The quickest 26 of 28 steps that were searched afresh in both codes had the same sort of outcome, though in one a search found only a part of the path. Their r²SCAN+rVV10 barriers and other energies differed by a mean 0.018 eV (under 2%), and by at most 0.05 eV but for two reaction energies (0.13 and 0.28 eV), whose searches probably found different products. The other 2 weren't compared. RPBE has no dispersion term, so can put a state that dispersion binds, as it does a large adsorbed molecule, far too high. The methods' agreement is therefore also counted without it. A value “on a cluster” is a hybrid's on the slab, corrected to the named method on a cluster that is cut from it, and so isn't independent of that hybrid's."], "members": [{"member": "HF", "note": "Its own record lists a doubt.", "r²SCAN+rVV10": 1.55, "HSE06-D3(BJ)": 1.82, "rev-vdW-DF2": 1.53, "RPBE": 1.97, "ωB97M-V on a cluster": 1.86}, {"member": "H₂O", "r²SCAN+rVV10": 1.67, "HSE06-D3(BJ)": 1.87, "rev-vdW-DF2": 1.7, "RPBE": 2.25, "ωB97M-V on a cluster": 1.92}], "agreement": {"margin": 0.03, "all methods but RPBE and ωB97M-V on a cluster": {"on_each_member's_sign": {"agree": 2, "disagree": 0}, "on_each_pair's_order": {"agree": 1, "disagree": 0}}, "all methods": {"on_each_member's_sign": {"agree": 2, "disagree": 0}, "on_each_pair's_order": {"agree": 1, "disagree": 0}}, "HSE06-D3(BJ) against r²SCAN+rVV10": {"on_each_member's_sign": {"agree": 2, "disagree": 0}, "on_each_pair's_order": {"agree": 1, "disagree": 0}, "mean_difference": 0.235, "mean_absolute_difference_as_percent_of_the_mean_size": 14.6, "mean_absolute_difference_in_changes_between_members_as_percent_of_their_mean_size": 58.3}, "rev-vdW-DF2 against r²SCAN+rVV10": {"on_each_member's_sign": {"agree": 2, "disagree": 0}, "on_each_pair's_order": {"agree": 1, "disagree": 0}, "mean_difference": 0.005, "mean_absolute_difference_as_percent_of_the_mean_size": 1.6, "mean_absolute_difference_in_changes_between_members_as_percent_of_their_mean_size": 41.7}, "RPBE against r²SCAN+rVV10": {"on_each_member's_sign": {"agree": 2, "disagree": 0}, "on_each_pair's_order": {"agree": 1, "disagree": 0}, "mean_difference": 0.5, "mean_absolute_difference_as_percent_of_the_mean_size": 31.1, "mean_absolute_difference_in_changes_between_members_as_percent_of_their_mean_size": 133.3}, "ωB97M-V on a cluster against r²SCAN+rVV10": {"on_each_member's_sign": {"agree": 2, "disagree": 0}, "on_each_pair's_order": {"agree": 1, "disagree": 0}, "mean_difference": 0.28, "mean_absolute_difference_as_percent_of_the_mean_size": 17.4, "mean_absolute_difference_in_changes_between_members_as_percent_of_their_mean_size": 50.0}}}, {"quantity": "the adsorption energy, in eV", "methods_and_checks": ["Plane-wave PAW DFT on slabs in VASP 6.6.1, with no zero-point terms. A learned potential proposed the structures, r²SCAN+rVV10 converged them, and any other method is a single point on those. Where 17 saddles from the same search were set against experiments, mostly for small molecules on silicon and metals, r²SCAN+rVV10's energy from the gas was off by 0.38 eV on average (70% of their mean size), and too low in 16. Against seven measured activation energies of eliminations from silanes, halodisilanes and germanes in the gas, r²SCAN+rVV10 with zero-point terms was off by 0.18 eV on average (8%), and missed our mark on the changes between like reactions (0.28 eV off, or about 100% of their mean size). On those molecules ωB97M-V (7%) and CCSD(T) (5%) met our marks. The highest step of one atom's removal didn't predict the measured activation energies of eight whole etches of Si and SiO₂, and missed our mark. Three of those, all by halogens or their atoms, had a stage for which no path to a stable product was found, and the other five were off by 0.8 eV on average (about 80%). These checks, and any counts of repeated searches, are from calculations in our DFT code, another code. The quickest 26 of 28 steps that were searched afresh in both codes had the same sort of outcome, though in one a search found only a part of the path. Their r²SCAN+rVV10 barriers and other energies differed by a mean 0.018 eV (under 2%), and by at most 0.05 eV but for two reaction energies (0.13 and 0.28 eV), whose searches probably found different products. The other 2 weren't compared. RPBE has no dispersion term, so can put a state that dispersion binds, as it does a large adsorbed molecule, far too high. The methods' agreement is therefore also counted without it. A value “on a cluster” is a hybrid's on the slab, corrected to the named method on a cluster that is cut from it, and so isn't independent of that hybrid's."], "members": [{"member": "HF", "note": "Its own record lists a doubt.", "r²SCAN+rVV10": -0.57, "HSE06-D3(BJ)": -0.53, "rev-vdW-DF2": -0.54, "ωB97M-V on a cluster": -0.51}, {"member": "H₂O", "r²SCAN+rVV10": -0.4, "HSE06-D3(BJ)": -0.39, "rev-vdW-DF2": -0.38, "RPBE": -0.1, "ωB97M-V on a cluster": -0.34}]}, {"quantity": "the reaction energy, in eV", "methods_and_checks": ["Plane-wave PAW DFT on slabs in VASP 6.6.1, with no zero-point terms. A learned potential proposed the structures, r²SCAN+rVV10 converged them, and any other method is a single point on those. Where 17 saddles from the same search were set against experiments, mostly for small molecules on silicon and metals, r²SCAN+rVV10's energy from the gas was off by 0.38 eV on average (70% of their mean size), and too low in 16. Against seven measured activation energies of eliminations from silanes, halodisilanes and germanes in the gas, r²SCAN+rVV10 with zero-point terms was off by 0.18 eV on average (8%), and missed our mark on the changes between like reactions (0.28 eV off, or about 100% of their mean size). On those molecules ωB97M-V (7%) and CCSD(T) (5%) met our marks. The highest step of one atom's removal didn't predict the measured activation energies of eight whole etches of Si and SiO₂, and missed our mark. Three of those, all by halogens or their atoms, had a stage for which no path to a stable product was found, and the other five were off by 0.8 eV on average (about 80%). These checks, and any counts of repeated searches, are from calculations in our DFT code, another code. The quickest 26 of 28 steps that were searched afresh in both codes had the same sort of outcome, though in one a search found only a part of the path. Their r²SCAN+rVV10 barriers and other energies differed by a mean 0.018 eV (under 2%), and by at most 0.05 eV but for two reaction energies (0.13 and 0.28 eV), whose searches probably found different products. The other 2 weren't compared. RPBE has no dispersion term, so can put a state that dispersion binds, as it does a large adsorbed molecule, far too high. The methods' agreement is therefore also counted without it. A value “on a cluster” is a hybrid's on the slab, corrected to the named method on a cluster that is cut from it, and so isn't independent of that hybrid's."], "members": [{"member": "HF", "note": "Its own record lists a doubt.", "HSE06-D3(BJ)": 0.48, "rev-vdW-DF2": 0.35, "RPBE": 0.75, "ωB97M-V on a cluster": 0.34}, {"member": "H₂O", "r²SCAN+rVV10": 0.6, "HSE06-D3(BJ)": 0.77, "rev-vdW-DF2": 0.68, "RPBE": 1.17, "ωB97M-V on a cluster": 0.66}]}]}